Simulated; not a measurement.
{"formula": "Ba3Mg7Ag4", "space_group": "C2/m", "property": "plasma frequency and Fermi velocity", "method": {"name": "r²SCAN", "program": "The DFT code and BoltzTraP2 26.3.1", "known_error": "In our tests on 28 metals, its plasma frequencies missed the measured ones by 13% in the median and were mostly too high, most of all in the magnets Fe and FeSn, at 1.7 and 2.6 times the measured."}, "notes": ["BoltzTraP2 interpolated the bands from 8938 irreducible k-points. The sums over the Fermi surface are at 300 K, without spin–orbit coupling. The plasma frequency is Drude's, unscreened. All electrons are taken to have one mean free path λ, which isn't calculated. Correlations that make electrons heavier are left out."], "structure": {"cell": {"a": 17.659, "b": 4.836, "c": 10.784, "beta": 123.37}, "sites": [["Ba", "2a", 0, 0, 0], ["Ba", "4i", 0.3025, 0, 0.2951], ["Mg", "2c", 0, 0, 0.5], ["Mg", "4i", 0.1559, 0, 0.4259], ["Mg", "4i", 0.3214, 0, 0.9874], ["Mg", "4i", 0.4933, 0, 0.6975], ["Ag", "4i", 0.1148, 0, 0.8279], ["Ag", "4i", 0.3393, 0, 0.7143]], "relaxed_in": "r²SCAN", "starting_structure": "a calculated one from the Alexandria database"}, "values": {"plasma_frequency_eV": 3.65, "rms_fermi_velocity_1e5_m_per_s": 4.51, "resistivity_times_mean_free_path_1e-16_ohm_m2": 18.5, "lowest_plasma_frequency_eV": 2.67, "highest_plasma_frequency_eV": 4.57, "resistivity_times_mean_free_path_along_best_axis_1e-16_ohm_m2": 12.7, "resistivity_times_mean_free_path_along_worst_axis_1e-16_ohm_m2": 30.5}, "ground_state": {"method": "r²SCAN", "program": "dft", "energy_above_hull_meV_per_atom": 45, "magnetic_order": "none"}, "notes_on_the_results": {"notes": ["The plasma frequency is 4.57 eV along b, 3.47 at 16° from the normal to the bc plane and 2.67 at 16° from c, with a root mean square of 3.65. On their own k-mesh, these sums have 0.69 states per eV and atom at the Fermi level.", "The resistivity times λ is 12.7 × 10⁻¹⁶ Ω m² along b, 19.8 at 16° from the normal to the bc plane and 30.5 at 16° from c, with a harmonic mean of 18.5."]}, "run_times": {"this_property": ["r²SCAN single point with band energies, 21 runs (14 atoms, 135 k-points): from 15 s (bands at 64 k-points) to 68 s (bands at 1,118 k-points) on 16 vCPUs (AMD EPYC), summing to 17 min.", "BoltzTraP2, band interpolation and Boltzmann transport, 4 runs (14 atoms, 8 bands): from 3 s (64 irreducible k-points) to 6 s (1,139 irreducible k-points) on 4 vCPUs (Intel Xeon), summing to 16 s.", "BoltzTraP2, band interpolation and Boltzmann transport, 2 runs (14 atoms, 8 bands): 41 s (3,328 irreducible k-points) and 6.7 min (8,938 irreducible k-points) on 32 vCPUs (AMD EPYC).", "Together these used 8.4 vCPU-hours."]}}